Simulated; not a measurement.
{"formula": "ScHfRuGa", "space_group": "P4mm", "property": "electric field gradients and quadrupole couplings", "method": {"name": "r²SCAN", "program": "dft", "known_error": "In our tests on 74 crystals, 83 quadrupole couplings of various elements lay typically 10% from the measured ones, and within 25% four times in five, though small ones can be far off."}, "notes": ["The gradients are for atoms at rest. Vzz is the tensor's principal value of largest size. A coupling is the size of eQVzz/h, for the isotope's tabulated quadrupole moment Q (Stone, IAEA, INDC(NDS)-0833, 2021).", "Spin–orbit coupling is left out, which can move the gradients at and beside Hf. In our tests it moved some heavy elements' by next to nothing, and Bi's in Bi₂Se₃ by over half."], "caution": "Some of these results are doubtful; see the notes after them.", "structure": {"cell": {"a": 3.264, "c": 6.586}, "sites": [["Sc", "1a", 0, 0, 0], ["Hf", "1a", 0, 0, 0.4769], ["Ru", "1b", 0.5, 0.5, 0.2463], ["Ga", "1b", 0.5, 0.5, 0.7394]], "relaxed_in": "r²SCAN", "starting_structure": "a calculated one from the Alexandria database"}, "values": {"sites": {"Sc": {"Vzz_1e21_V_per_m2": -0.57, "asymmetry": 0.0, "isotope": "45Sc", "quadrupole_coupling_size_MHz": 3.03, "highest_NQR_line_MHz": 0.649}, "Hf": {"Vzz_1e21_V_per_m2": 4.08, "asymmetry": 0.0, "isotope": "177Hf", "quadrupole_coupling_size_MHz": 332, "highest_NQR_line_MHz": 71.2}, "Ru": {"Vzz_1e21_V_per_m2": 2.33, "asymmetry": 0.0, "isotope": "101Ru", "quadrupole_coupling_size_MHz": 26.0, "highest_NQR_line_MHz": 7.79}, "Ga": {"Vzz_1e21_V_per_m2": 0.2, "asymmetry": 0.0, "Vzz_axis": "along c", "isotope": "69Ga", "quadrupole_coupling_size_MHz": 0.826, "highest_NQR_line_MHz": 0.413}}}, "ground_state": {"method": "r²SCAN", "program": "dft", "energy_above_hull_meV_per_atom": 93, "magnetic_order": "none"}, "notes_on_the_results": {"notes": ["By Löwdin's projections, Ga's p orbital along the axis of Vzz holds 0.91 electrons, and the two across it 0.83 each on average. These counts move charge from anions to cations, so they compare only between sites with like neighbours, and to about 0.03 electron. In our tests an imbalance of under 0.2 electron followed the gradient poorly.", "At Sc, Hf and Ru, a coarser mesh of k-points may change the gradient by up to a quarter, or by 0.04 × 10²¹ V/m² where it is small."]}, "run_times": {"this_property": ["r²SCAN single point with electric field gradients (4 atoms, 13,824 k-points): 33 s on 16 vCPUs (AMD EPYC).", "r²SCAN single point with electric field gradients (4 atoms, 5,776 k-points): 66 s on 4 vCPUs (Intel Xeon).", "r²SCAN single point (4 atoms, 2,800 k-points): 43 s on 4 vCPUs (Intel Xeon).", "Together these used 16 vCPU-minutes."]}}